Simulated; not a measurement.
{"formula": "C14H16MnN2O6", "space_group": "P2_1/c", "property": "refractive index and optical absorption", "method": {"name": "r²SCAN+rVV10 by independent particles, moved to HSE06's gap, without excitons, local fields, phonons or spin–orbit coupling", "program": "dft", "known_error": "We have no test on magnets, and in our tests on 54 other crystals with direct gaps over 1.2 eV, it missed the refractive index measured below the gap by 3% on average."}, "notes": ["In a magnet one shift for all transitions is crude, and those within an ion's own shell, which colour many such crystals, are missing. Local fields would lower the index and the absorption most for light polarised perpendicular to its layers. In our tests on four layered semiconductors, that index less the one within the layers was 0.2 to 0.6 too high, so a large birefringence may be half the real one, and a small one many times too small or of the wrong sign.", "The onsets share the error of HSE06's gap. In our tests on eight chalcogenides of divalent manganese, HSE06 missed the measured gap by 0.3 eV on average, and was about 1 eV too narrow in the one oxide.", "The remaining notes are on the crystal's structure and ground state.", "Without a U, the gap in r²SCAN+rVV10 of a compound with moments on an open d shell can be several times too narrow.", "r²SCAN+rVV10 can choose the wrong magnetic order, or give one to a crystal that really has none."], "caution": "The crystal's structure or ground state is in some doubt; see the notes after the results.", "structure": {"cell": {"a": 9.916, "b": 10.128, "c": 6.993, "beta": 103.08}, "sites": [["N", "4e", 0.1586, 0.1596, 0.0854], ["H", "4e", 0.0162, 0.2038, 0.6355], ["H", "4e", 0.1754, 0.7252, 0.6237], ["H", "4e", 0.1856, 0.6246, 0.8], ["H", "4e", 0.3149, 0.0363, 0.0483], ["H", "4e", 0.4047, 0.0485, 0.5691], ["H", "4e", 0.412, 0.6663, 0.3187], ["H", "4e", 0.4181, 0.7046, 0.9881], ["H", "4e", 0.4731, 0.6357, 0.5717], ["Mn", "2a", 0, 0, 0], ["C", "4e", 0.1197, 0.217, 0.6124], ["C", "4e", 0.1566, 0.5278, 0.1362], ["C", "4e", 0.2055, 0.1091, 0.6076], ["C", "4e", 0.2879, 0.1389, 0.0646], ["C", "4e", 0.3373, 0.1319, 0.5767], ["C", "4e", 0.3831, 0.2395, 0.0616], ["C", "4e", 0.4728, 0.7079, 0.4556], ["O", "4e", 0.0671, 0.5433, 0.2359], ["O", "4e", 0.1629, 0.6313, 0.6565], ["O", "4e", 0.2101, 0.6209, 0.0581]], "relaxed_in": "r²SCAN+rVV10", "starting_structure": "a measured one from the Crystallography Open Database"}, "values": {"refractive_index_at_long_wavelengths": 1.72, "electronic_permittivity": 2.98, "refractive_index_at_589_nm": 1.76, "refractive_index_at_589_nm_by_polarisation": {"at 29° from c": 1.56, "along b": 1.85, "at 16° from a": 1.85}, "birefringence_at_long_wavelengths": 0.27, "birefringence_at_589_nm": 0.294, "abbe_number": 29, "onset_of_direct_absorption_at_1_per_μm_eV": 3.38, "onset_above_band_gap_eV": 0.09, "onset_of_direct_absorption_at_10_per_μm_eV": 5.45, "direct_absorption_at_589_nm_per_μm": 0, "efficiency_of_an_ideal_solar_cell_0.5_μm_thick_by_direct_absorption_percent": 1.6}, "ground_state": {"method": "r²SCAN+rVV10", "program": "dft", "energy_above_hull_meV_per_atom": 142, "magnetic_order": "ferromagnetic", "kind_of_order_is_decided_in_this_method": false}, "notes_on_the_results": {"notes": ["Every transition is moved up by 1.64 eV, which makes the least direct gap 3.29 eV, as in HSE06. That is also its band gap.", "The transition across r²SCAN+rVV10's least direct gap, at Γ, is weak: its Kane energy 2|p|²/m is 0.02 eV, as a mean over polarisations. The first transition at that point whose mean Kane energy is 1 eV or more lies 2.33 eV higher.", "Some polarisation reaches 1 per μm at 3.36 eV, and at 3.64 eV all of them do, a spread of 0.28 eV. The first polarisation lies nearly perpendicular to the bc plane and the last along a, 9° apart. In between, the strongest absorption falls back to 0.92 per μm, at 3.60 eV.", "Up to 10 eV, the mean ε₂, smoothed by 0.1 eV, has peaks of 0.24 at 4.0 eV, 3.1 at 6.2 eV, 3.7 at 6.7 eV and 1.7 at 9.2 eV.", "The remaining notes are on the crystal's structure and ground state.", "Its volume ends 5% smaller than in the measured structure from which it began. The calculation leaves out thermal and zero-point expansion.", "The magnetic order is undecided, since the lowest states are too close to rank with confidence."]}, "run_times": {"this_property": ["HSE06 single point with band energies (78 atoms, 12 k-points, bands at 6 k-points, spin-polarised): 70 s on 32 vCPUs (AMD EPYC).", "r²SCAN+rVV10 single point with independent-particle optics (78 atoms, 60 k-points, 30-point k-mesh for the optics, 323 bands, k·p interpolation between the k-points, spin-polarised): 2.9 min on 16 vCPUs (AMD EPYC).", "r²SCAN+rVV10 single point with independent-particle optics (78 atoms, 60 k-points, 1 k-point for the optics, 108 empty bands, spin-polarised): 2.3 min on 16 vCPUs (AMD EPYC).", "Together these used 2.0 vCPU-hours."]}}